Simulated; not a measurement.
{"step": "CH3C* → CH2C* + H*", "face": "Ru(0001)", "about": "Part of a network of reactions for the thermal atomic layer deposition of Ru on itself. The slab was cut from the crystal at rev-vdW-DF2's lattice (a = 2.711, c = 4.276 Å), and is 6.4 Å thick, with its lowest 50% of atoms held. In rev-vdW-DF2's tests of this slab with Cl, CO and an adatom, a finer k-mesh than the energies' moved an energy of adsorption by up to 0.01 eV (0.5%), a wider cell (where the site was the same) by 0.01 eV (0.6%), and more held layers by 0.07 eV (3.3%), where the percentages are of those energies' mean size.", "method": "Plane-wave PAW DFT in our DFT code. rev-vdW-DF2 made the structures and vibrations, from starts that learned potentials proposed, and r²SCAN+rVV10, optB88-vdW and RPBE are single points on those structures. optB88-vdW is close kin to rev-vdW-DF2, so their agreement shows little, and RPBE has no dispersion, so it binds large fragments too weakly. A star marks what is adsorbed. Each fragment is alone in its cell on a clean face, where a film that grows is crowded and rough. Energies are electronic, with no zero-point energy unless they say so. The slab is Ru64, with its lowest 32 atoms held, in a cell of 1.02 nm² by 22.5 Å, with a dipole correction. Its k-mesh is 2×2 shifted for structures and 3×3 shifted for energies, which are extrapolated from a Gaussian smearing of 0.2 eV. Each energy had a search for lower electronic states. rev-vdW-DF2's also tested for a magnet, and the other methods have spin only where it found one. Wavenumbers are with the slab held still, so by the reduced mass the stretch of a bond to one of its atoms is too low, by up to about half where that atom is much the lighter. Reactants and products are each at their lowest found, and apart, from runs that aren't among those timed here. Atoms count as bonded within 1.22 times the sum of their covalent radii plus 0.1 Å, and hollows of different stacking aren't told apart.", "search": "The learned potential PET-MAD began 18 scans and 40 guesses with the bonds half made, and refined the lowest, which it also tried at 24 other places. Another learned potential climbed from 32 copies of the lowest tops. DFT tried 1 of the lowest paths, and a lower one may exist. Moves between sites and conformers are taken to be faster than the step. One calculator jumped between all these structures, which is the likely cause of any warning on its trajectory's energy.", "known_errors": ["Against 15 barriers of small molecules on Ru, Rh, Ir and NiAl, derived from measurements (three are those of functionals that match molecular beams, one of them RPBE), the mean absolute error was 0.41 eV (46% of the mean size) in rev-vdW-DF2, 0.50 (55%) in r²SCAN+rVV10, 0.35 (39%) in optB88-vdW and 0.16 (18%) in RPBE. On average rev-vdW-DF2 put the 7 from the gas 0.56 eV (77%) too low, the 5 splittings on the surface 0.29 eV (31%) too low and the 3 recombinations 0.28 eV (22%) too high. In rev-vdW-DF2, 29 differences between them of over 0.2 eV (0.87 on average) were 58% off, and 86% had the right sign. So rev-vdW-DF2 missed our pass mark (0.2 eV and 25%, with differences under 50% off and 85% right in sign). RPBE met it. Trends between faces are barely tested. No measured case had a halogen, a precursor or a large ligand, or was on Mo or a silicide.", "A random 162 steps were searched again on PET-MAD alone, about three times as hard and from another seed. In rev-vdW-DF2 its top was over 0.1 eV lower (about 14% of a typical barrier) in 24, and that much higher in 11. Only 10 of the lower ones were converged saddles that lead to the products, and those were at most 0.5 eV lower.", "As a test of the program alone, VASP made r²SCAN+rVV10 single points on the same structures for 1099 steps of smaller fragments without spin. Its barriers differed from our DFT code's by a mean 0.004 eV (0.6% of their mean size), and by at most 0.03."], "outcome": "The top is a saddle that was converged on DFT's forces, with a negative curvature along its mode. DFT relaxations from its two sides gave the structures before and after it. Those could stop at 0.05 eV/Å, so either may be a shelf and no true minimum.", "top_above_the_reactants_eV": {"rev-vdW-DF2": 0.47, "r²SCAN+rVV10": 0.42, "optB88-vdW": 0.56, "RPBE": 0.64, "range": "0.22 eV, 42% of their mean size (0.14 eV without RPBE)"}, "reaction_energy_eV": {"rev-vdW-DF2": -0.1, "r²SCAN+rVV10": -0.18, "optB88-vdW": -0.01, "RPBE": 0.08, "range": "0.26 eV, of values near zero (0.17 eV without RPBE)", "signs": "differ, but only by RPBE's"}, "rates": {"about": "By transition-state theory, at kT/h over the highest in free energy of the top and the two sides, with no tunnelling, diffusion or count of equivalent paths. Where two fragments meet, a constant is per site, and is to be multiplied by both coverages. The adsorbate's atoms vibrate harmonically on a rigid slab, with imaginary modes and those under 50 cm⁻¹ raised to that, which understates the entropy of what is loosely bound.", "°C": [200, 300, 400], "forward": {"rev-vdW-DF2_zero_point_change_to_the_top_eV": -0.12, "rev-vdW-DF2_prefactor_over_the_top_at_300_°C_per_s": "9.7e+11", "log10_rate_constant_per_s": {"rev-vdW-DF2": [8.3, 8.9, 9.4], "r²SCAN+rVV10": [8.8, 9.3, 9.8], "optB88-vdW": [7.3, 8.1, 8.7], "RPBE": [6.5, 7.5, 8.2], "range": [2.3, 1.8, 1.6], "range_without_RPBE": [1.5, 1.2, 1.1]}}, "backward": {"rev-vdW-DF2_zero_point_change_to_the_top_eV": 0.0, "rev-vdW-DF2_prefactor_over_the_top_at_300_°C_per_s": "1.0e+13", "log10_rate_constant_per_s": {"rev-vdW-DF2": [6.9, 8.0, 8.8], "r²SCAN+rVV10": [6.6, 7.7, 8.6], "optB88-vdW": [6.8, 8.0, 8.8], "RPBE": [7.1, 8.2, 8.9], "range": [0.5, 0.5, 0.3], "range_without_RPBE": [0.3, 0.3, 0.2]}}}, "in_rev-vdW-DF2": {"apart": {"CH3C*": "C to 3 Ru", "CH2C*": "C to 3 Ru; C to 1 Ru", "H*": "H to 3 Ru"}, "along_the_path": {"before": {"eV_against_the_top_on_the_structures_mesh": -0.48, "parting_C2–H4_Å": 1.1, "bonded": "C to 3 Ru"}, "top": {"eV_against_the_top_on_the_structures_mesh": 0.0, "parting_C2–H4_Å": 1.61, "bonded": "C to 3 Ru; C to 1 Ru; H to 1 Ru"}, "after": {"eV_against_the_top_on_the_structures_mesh": -0.48, "parting_C2–H4_Å": 2.59, "bonded": "C to 3 Ru; C to 1 Ru; H to 3 Ru"}}, "at_the_top": {"bonds_to_the_slab_Å": {"C1–Ru(s)": [2.0, 2.0, 2.08], "C2–Ru(s)": [2.28], "H4–Ru(s)": [1.68]}, "own_bonds_Å": {"C1–C2": 1.43, "C2–H3": 1.1, "C2–H5": 1.1}, "bader_charge_e": -0.5, "bader_charges_e": {"C1": -0.5, "C2": -0.07, "H3": 0.06, "H4": -0.05, "H5": 0.06}, "work_function_eV": {"clean": 5.3, "with_it": 4.87}, "d_band_centre_of_the_bonded_atoms_when_clean_eV": -1.46, "largest_move_of_a_slab_atom_Å": 0.14, "wavenumbers_cm-1": "849i 175 276 291 435 466 505 850 1002 1035 1197 1404 1782 2981 3057", "structure_Å": "C1 0.00 0.00 1.26; C2 0.00 1.01 2.27; H3 0.92 1.18 2.85; H4 -0.01 2.49 1.62; H5 -0.92 1.18 2.85; Ru(s) -1.44 -0.74 0.08; Ru(s) 1.43 -0.73 0.07; Ru(s) 0.00 1.73 0.11"}}, "run_times": ["a search for a fragment's poses with the learned potential PET-MAD (69 atoms): 96 s on 16 vCPUs (AMD EPYC).", "a search for a step's saddles with the learned potential PET-MAD (69 atoms): 522 s on 16 vCPUs (AMD EPYC).", "rev-vdW-DF2 search for a saddle and its ends in our DFT code, with the learned potential PET-MAD choosing the steps (69 atoms): 271 s on 16 vCPUs (AMD EPYC).", "rev-vdW-DF2 relaxation of a slab in our DFT code (64 atoms): 29 s on 16 vCPUs (AMD EPYC).", "rev-vdW-DF2 single point on a slab in our DFT code, with a search for lower electronic states, 3 runs (64 to 69 atoms): 16 to 310 s each on 16 vCPUs (AMD EPYC).", "r²SCAN+rVV10 single point on a slab in our DFT code, with a search for lower electronic states, 2 runs (64 to 69 atoms): 130 to 150 s each on 16 vCPUs (AMD EPYC).", "optB88-vdW single point on a slab in our DFT code, with a search for lower electronic states, 2 runs (64 to 69 atoms): 32 to 42 s each on 16 vCPUs (AMD EPYC).", "RPBE single point on a slab in our DFT code, with a search for lower electronic states, 2 runs (64 to 69 atoms): 24 to 53 s each on 16 vCPUs (AMD EPYC).", "searches for saddles and their ends with a learned potential, and not DFT (69 atoms): 12 s on one shared H100.", "rev-vdW-DF2 force constants of an adsorbate by finite differences in our DFT code (69 atoms): 306 s on 16 vCPUs (AMD EPYC)."]}